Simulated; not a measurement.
{"formula": "UWC2", "space_group": "Pnma", "property": "electric field gradients and quadrupole couplings", "method": {"name": "r²SCAN", "program": "dft", "known_error": "In our tests on 74 crystals, none a known magnet or with a U, 83 quadrupole couplings lay typically 10% from the measured ones, but small ones can be far off, and in four salts with nearly degenerate d orbitals Fe's Mössbauer splittings were mostly 1.6 to 3 times too large."}, "notes": ["The gradients are for atoms at rest. Vzz is the tensor's principal value of largest size. A site's number counts its element's sites in the structure's order.", "Spin–orbit coupling is left out, which can move the gradients at and beside U and W. In our tests it moved some heavy elements' by next to nothing, and Bi's in Bi₂Se₃ by over half.", "We haven't compared a gradient at W with measurement, so the known error doesn't cover it.", "The remaining notes are on the crystal's structure and ground state.", "A partly filled 5f shell has several states in r²SCAN, and a calculation can end in one that is up to 0.1 eV per atom above the lowest, with another gap and another ranking of the magnetic orders. In our tests, r²SCAN's volumes for metals with moments on uranium ran from 4% too small to 7% too large. In our tests against measurement, r²SCAN bound uranium's carbides too weakly, by 0.05 to 0.3 eV per atom, and most where they have least carbon.", "DFT can miss strong correlation in the 5f bands of uranium, so the real states at the Fermi level may be quite different.", "r²SCAN can give a metal moments that are too large, or that the real one lacks, and can choose the wrong order."], "caution": "Some of these results are doubtful; see the notes after them.", "structure": {"cell": {"a": 5.694, "b": 3.254, "c": 10.963}, "sites": [["U", "4c", 0.0793, 0.25, 0.1414], ["W", "4c", 0.4214, 0.25, 0.897], ["C", "4c", 0.166, 0.25, 0.7546], ["C", "4c", 0.2451, 0.25, 0.491]], "relaxed_in": "r²SCAN", "starting_structure": "a calculated one from the Materials Project"}, "values": {"sites": {"U": {"Vzz_1e21_V_per_m2": null}, "W": {"Vzz_1e21_V_per_m2": 19.6, "asymmetry": 0.41}, "C1": {"Vzz_1e21_V_per_m2": -0.2, "asymmetry": 0.13, "Vzz_axis": "towards a neighbouring W"}, "C2": {"Vzz_1e21_V_per_m2": 0.19, "asymmetry": 0.38}}}, "ground_state": {"method": "r²SCAN", "program": "dft", "energy_above_hull_meV_per_atom": 0, "magnetic_order": "antiferromagnetic"}, "notes_on_the_results": {"notes": ["In 10²¹ V/m², Vzz comes out as −4.58 (asymmetry 0.90) at U. That isn't given as a value, since the f shell may be partly filled, and this calculation can't be relied on for which of its orbitals are filled.", "By Löwdin's projections, C1's p orbital along the axis of Vzz holds 1.11 electrons, and the two across it 1.05 each on average; C2's p orbital along the axis of Vzz holds 1.07 electrons, and the two across it 1.10 each on average. These counts move charge from anions to cations, so they compare only between sites with like neighbours, and to about 0.03 electron. In our tests an imbalance of under 0.2 electron followed the gradient poorly.", "At W, a coarser mesh of k-points may change the gradient by up to a quarter, or by 0.04 × 10²¹ V/m² where it is small.", "The gradients are those of the magnetic state, whose order, uneven filling of the orbitals or slight distortion can give a site a gradient or an asymmetry that the structure's symmetry forbids. Where it makes a site's atoms differ, the largest is given. Vzz runs from −0.20 to −0.13 at C1 and from −4.58 to +3.96 at U.", "Where the asymmetry is near 1, Vzz's sign and axis say little.", "The remaining notes are on the crystal's structure and ground state.", "Learned potentials relaxed some other structures of this formula and put them higher, and DFT didn't calculate them, so one may still be lower.", "The ground state's moments on uranium are the spins alone, without the orbital moments that spin–orbit coupling brings. The real moments on uranium, and their order, may be quite different, and in many such metals they vanish.", "Spin–orbit coupling takes the ground state's density of states at the Fermi level from 0.56 to 0.70 per eV per atom."]}, "run_times": {"this_property": ["r²SCAN single point with electric field gradients, 2 runs (32 atoms, spin-polarised): 85 s (140 k-points) and 2.6 min (264 k-points) on 16 vCPUs (AMD EPYC).", "r²SCAN single point (32 atoms, 256 k-points, spin-polarised): 2.6 min on 16 vCPUs (AMD EPYC).", "Together these used 1.8 vCPU-hours."]}}